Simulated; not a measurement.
{"formula": "Ag2InBS4", "space_group": "I-4", "property": "point defect", "of": {"defect": "Co on In's site"}, "method": {"name": "r²SCAN supercell at one k-point, searched from several starting structures in PBEsol, corrected for its size, and set against HSE06's band edges", "program": "VASP 6.6.1, with our DFT code for the band edges and the permittivity, and pydefect 0.10.1 for the correction", "known_error": "Twenty-nine levels of Ti to Cu, nearly all in tetrahedral semiconductors, were 0.2 eV from measured ones on average, but both in gaps of over 3.5 eV were 0.8 too high; formation energies were 0.5 eV off for Schottky and Frenkel pairs, nearly all in halides, and a like calculation of neutral oxygen vacancies was 0.8 eV off."}, "notes": ["Charges from +2 to −2 were calculated, in a supercell of 48 atoms whose images lie 10.3 Å apart. There, at one mean-value k-point, away from Γ, VASP relaxed 23 defect structures with PBEsol, and then, with r²SCAN, the best at each charge that the defect held. A relaxation stops, often at its first step in the second functional, once it is predicted to gain under 4 meV more in the first or 8 meV in the second, and that gain is counted. One that runs out of steps may have up to 50 meV left. The size correction (after Kumagai and Oba) uses a static permittivity of 9.6 to 10.1 by axis.", "Where Co has a partly filled d or f shell, its levels are less sure, since r²SCAN misplaces such a shell.", "An electron that might trap itself beside it wasn't sought. Only the nearest neighbours are listed, so longer bonds may be left out.", "The remaining notes are on the crystal's structure and ground state.", "r²SCAN puts Cu's and Ag's filled d levels too high, so such a compound's gap is typically 0.6 to 1.1 eV too narrow, and can close."], "caution": "Some of these results are doubtful; see the notes after them.", "structure": {"cell": {"a": 5.657, "c": 10.108}, "sites": [["Ag", "2a", 0, 0, 0], ["Ag", "2c", 0, 0.5, 0.25], ["In", "2b", 0, 0, 0.5], ["B", "2d", 0, 0.5, 0.75], ["S", "8g", 0.1993, 0.2954, 0.6437]], "relaxed_in": "r²SCAN", "starting_structure": "a calculated one, made by putting other elements into a structure from the Materials Project or the Crystallography Open Database and relaxing it with the learned potential PET-OMat"}, "values": {"host_band_gap_eV": 2.15, "stable_charges": [0, -1], "transition_levels": [{"charges": "0/-1", "above_valence_band_eV": 0.83, "below_conduction_band_eV": 1.32}], "formation_energy_with_fermi_level_at_valence_band_top_eV": {"+2": 0.82, "0": 0.46, "-1": 1.29, "-2": 3.94}, "formation_energy_with_fermi_level_in_mid_gap_eV": 0.21, "growth_for_these_energies": {"favours_the_defect": "most", "chemical_potentials_from_elements_at_0_K_eV": {"Co": -1.17, "In": -1.86}, "in_equilibrium_with": ["the phases into which the crystal would decompose, in its place", "solid AgInS₂ from the Materials Project", "solid AgCoS₂ from OQMD"]}, "unpaired_electrons": {"0": 4, "-1": 3}, "capture_of_a_carrier": {"charge_before": 0, "captures": "electron", "zero_phonon_line_eV": 1.32, "relaxation_energy_eV": 0.13, "mean_phonon_energy_meV": null, "huang_rhys_factor": null, "classical_barrier_to_nonradiative_capture_eV": null, "emission_peak_if_radiative_eV": 1.19, "emission_width_at_300_K_eV": 0.19}}, "ground_state": {"method": "r²SCAN", "program": "our DFT code", "energy_above_hull_meV_per_atom": 23, "magnetic_order": "none"}, "notes_on_the_results": {"notes": ["Aligned by the mean electrostatic potential, HSE06's valence-band top lies 0.50 eV below r²SCAN's, and its conduction-band bottom 0.19 eV above r²SCAN's, whose gap is 1.46 eV with the supercell's settings. Unless it is said below, a deep level stays put while those edges move, so its depth changes by that edge's shift.", "No positive state was found to be stable in the gap (though the crossing (+2/0) lies only 0.18 eV inside the valence band).", "At a charge of 0, with four unpaired electrons and 69% of the atoms' spin on one Co, it has 4 S at 2.29 Å, where In had 4 S at 2.48 Å. At a charge of −1, with three unpaired electrons and 86% of the atoms' spin on one Co, it has 4 S at 2.31 Å, where In had 4 S at 2.48 Å.", "These energies put the crystal 23 meV per atom above its competing phases of other formulas, which is within the functional's error, so it is taken as level with them, which narrows the chemical potentials' range or fixes them.", "At a charge of 0 the defect can capture an electron from the conduction-band bottom, which frees 1.32 eV. The atoms then move, by 1.3 amu^½ Å in mass-weighted distance, and give 0.13 eV to phonons, so the emission peaks at 1.19 eV. Of that relaxation, 0.08 eV is the correction for the cell's size, mostly for the ions' polarisation beyond it. The motion and its forces are only those within the cell. They relax too little within the cell for the phonons' energy to be told from noise, but by a classical estimate the band is 0.19 eV wide at half its height at 300 K. As it came, that energy is 56 meV, for a Huang–Rhys factor of 2.4, which is only for information. The two states' parabolas cross 2.7 eV up, which is the classical barrier to capture without light. Any error in HSE06's gap passes into these energies. This isn't the light of a transition within Co's own d or f shells, which wasn't calculated. With so little relaxation the barrier can't be told from noise either. In our tests in GaN, this method's emission peaks were 0.15 to 0.9 eV too low.", "With the Fermi level less than 0.86 eV below the conduction-band bottom its energy is below zero, so it would form until it had pushed the Fermi level back."]}, "run_times": {"this_property": ["Our DFT code, r²SCAN single point (8 atoms, 4×4×4 k-mesh): 4 s on 4 vCPUs (AMD EPYC 9R45).", "Our DFT code, HSE06 single point with band energies (8 atoms, 5×5×5 k-mesh, bands at 2 k-points): 61 s on 16 vCPUs (AMD EPYC).", "Our DFT code, r²SCAN single point with band energies (8 atoms, 5×5×5 k-mesh, bands at 4 k-points): 8 s on 4 vCPUs (AMD EPYC).", "Our DFT code, r²SCAN DFPT Γ-point phonons, permittivity and Born charges with their ground state (8 atoms, 5×5×5 k-mesh, further k-points of its own for the field's response): 37 s on 16 vCPUs (AMD EPYC).", "pydefect, finite-size charge corrections, 28 runs: 2 to 3 s each on 4 vCPUs, summing to 65 s.", "Its runs, timed or not, include those on the perfect crystal, and any on an element, but not those behind its hull of competing phases."]}}